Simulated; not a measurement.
{"formula": "Ca3InH2", "space_group": "Cmcm", "property": "relaxed structure and formation energy", "method": {"name": "r²SCAN", "program": "dft", "known_error": "On compounds other than oxides and halides in our tests, it missed measured formation enthalpies by 0.06 eV per atom and volumes by 1.6% on average. Its competing phases and elements may have used any of our builds. Put on one zero, their energies agreed within 0.13 meV per atom in nine of ten, but about one magnetic run in fifty ended in another state."}, "notes": ["A learned potential took the relaxation's first steps, and DFT finished it. No distortion of lower symmetry was looked for, except any that an order of spins or orbitals brings, so the crystal may be unstable against one.", "The hull is built from a list of measured and predicted phases of these elements, in the same method. Most of those were relaxed by a learned potential and then loosely by DFT, which in a few left the potential's cell as it was.", "The states at the Fermi level are averaged over about 0.1 eV.", "The formation energy leaves out zero-point energy, which matters with so much hydrogen.", "A label such as Ca1 counts that element's sites, in the structure's order.", "The formation energy is relative to fcc Ca, tetragonal In and H₂ molecules.", "Our list of phases has no other structure of this formula, so none was compared."], "caution": "Some of these results are doubtful; see the notes after them.", "values": {"formation_energy_eV_per_atom": -0.565, "energy_above_hull_meV_per_atom": 5, "cohesive_energy_eV_per_atom": 2.78, "band_gap_eV": 0.0, "states_at_fermi_level_per_eV_per_atom": 0.38, "unenhanced_sommerfeld_coefficient_mJ_per_K2_per_mol_of_atoms": 0.9, "density_g_per_cm3": 2.88, "volume_Å3_per_atom": 22.79, "magnetic_order": "ferromagnetic", "kind_of_order_is_decided_in_this_method": true, "net_moment_μB_per_formula_unit": 0.93, "dimensions_of_bonding": 3, "is_polar": false, "nearest_neighbours_Å": {"Ca–H": 2.24, "Ca–In": 3.37}, "neighbours": {"Ca1": "4 H at 2.26 Å and 2 In at 3.54 Å (In–Ca–In 98°) [CaH₄, all to one side, with angles of 72, 73 and 114°]", "Ca2": "2 H at 2.24 Å (73° apart), 4 In (2 at 3.37, 1 at 3.50 and 1 at 3.89 Å) and 7 Ca at 3.62 to 3.75 Å", "In": "10 Ca at 3.37 to 3.89 Å", "H": "4 Ca (2 at 2.24 and 2 at 2.26 Å) [HCa₄ tetrahedron]"}, "lowest_mixture_of_other_formulas": [{"formula": "CaH2", "space_group": "Pnma", "share_of_atoms": 0.5, "formation_energy_eV_per_atom": -0.673, "structure_is_from": "the Materials Project"}, {"formula": "Ca2In", "space_group": "Pnma", "share_of_atoms": 0.5, "formation_energy_eV_per_atom": -0.468, "structure_is_from": "the Materials Project"}], "energy_above_that_mixture_meV_per_atom": 5}, "structure": {"cell": {"a": 8.928, "b": 11.462, "c": 5.345}, "sites": [["Ca", "4c", 0, 0.1081, 0.25], ["Ca", "8g", 0.2057, 0.3905, 0.25], ["In", "4c", 0, 0.6892, 0.25], ["H", "8e", 0.1499, 0, 0]], "relaxed_in": "r²SCAN", "before_relaxation": {"source": "a calculated one, made by putting other elements into a structure from the Materials Project or the Crystallography Open Database and relaxing it with the learned potential PET-OMat", "space_group": "Cmcm", "cell": {"a": 8.947, "b": 11.557, "c": 5.349}, "sites": [["Ca", "4c", 0, 0.1062, 0.25], ["Ca", "8g", 0.2054, 0.3885, 0.25], ["In", "4c", 0, 0.6919, 0.25], ["H", "8e", 0.1519, 0, 0]]}}, "notes_on_the_results": {"notes": ["Through its 4 H, Ca1 shares edges with 4 Ca, and corners with 4 Ca (Ca–H–Ca 113°). Through its 2 H, Ca2 shares an edge with 1 Ca, and corners with 4 Ca (Ca–H–Ca 110 to 113°). That count leaves out In.", "The relaxed crystal is itself among the listed phases, one from Alexandria.", "DFT often gives a metal weak moments that the real one lacks, so this one's may not be real."]}, "run_times": {"relaxation_and_ground_state": ["r²SCAN single point, 6 runs (12 atoms): from 9 s (120 k-points, light settings) to 39 s (120 k-points, spin-polarised, light settings) on 4 vCPUs (Intel Xeon), summing to 2.6 min.", "r²SCAN single point, 10 runs (spin-polarised): from 15 s (12 atoms, 336 k-points) to 92 s (24 atoms, 180 k-points) on 16 vCPUs (Intel Xeon), summing to 5.7 min.", "r²SCAN relaxation, 2 runs (spin-polarised): 41 s (12 atoms, 144 k-points, 5 steps) and 1.8 min (24 atoms, 180 k-points, 4 steps) on 16 vCPUs (Intel Xeon).", "r²SCAN single point with band energies (12 atoms, 360 k-points, bands at 137 k-points, spin-polarised): 32 s on 16 vCPUs (Intel Xeon).", "Together these used 2.5 vCPU-hours."]}}